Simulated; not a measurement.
{"material": "amorphous SiO₂/largely crystalline HfO₂ with an oxide layer of 50% Li and 50% Nb", "family": "dipole layers between amorphous silica and largely crystalline hafnia", "design": {"dopant": "Li", "codopant": "Nb", "share": 50}, "added_cations_1e14_per_cm2": {"Li": 3.63, "Nb": 3.63}, "method": "Learned potentials made this structure. NEP89 quenched the two films, and PET-MAD relaxed them, and then, with every mass set to 25 u, melted the middle of the stack at 5000 K, held it at 3200 K for 4.5 ps, cooled it to 1400 K in 9 ps and then to 100 K, and relaxed it. r²SCAN at 500 eV (PAW, Γ point, dipole correction) then relaxed it for up to 12 steps, towards 0.12 eV/Å. Atoms tagged 0 stayed where the potentials put them, and those tagged 2 moved as one body. The undoped stacks' and crystalline oxides' values were calculated beforehand in the DFT code, with the same PAW files. A threshold shift is the vacuum step of a blank, which is the same stack with a layer of HfO₂, less this stack's.", "check_against_measurements": "This method missed its check: for six elements, differences between mean shifts were 0.32 V off, where 0.25 was allowed and predicting no change gives 0.44. That supports a large change's direction, and not its size. The other quantities are unchecked. No measured shift was compared for Li. No measured shift was compared for Nb.", "limits": "There is no silicon channel, gate metal or fixed charge, and the layer was put at the interface by hand. The potentials have no explicit long-range electrostatics. PET-MAD's energies favour large dipoles more than r²SCAN's do, so it probably exaggerates differences between layers. The slab's free faces can set its gap. The melt's height is fixed by an assumed volume for each oxide, which the added thickness mostly repeats.", "note": "This is one small glass. Its step scatters from glass to glass by 0.6 to 1.2 V, depending on the layer, so only the mean of many is a prediction. A state's shares are as the DFT code divides it among the atoms, and another division would give other shares.", "zero_of_the_shifts": "The blank only adds HfO₂ to HfO₂, which should shift nothing, yet its vacuum step lies 0.26 ± 0.05 V from that of the stack with no layer, for an unknown cause. So the zero of these shifts is unsure by about that much, and those from the blank were mostly more negative than the measured ones.", "threshold_shift_of_all_cells_V": {"mean": -0.575, "standard_error": 0.079, "cells": 125, "mean_from_the_stack_with_no_layer": -0.315}, "r2SCAN": {"vacuum_step_hafnia_less_silica_eV": -1.747, "slab_gap_eV": 4.036, "highest_filled_state_shares": {"O": 0.94, "Si": 0.02, "Hf": 0.01, "Nb": 0.01, "Li": 0.01}, "lowest_empty_state_shares": {"O": 0.32, "Si": 0.0, "Hf": 0.08, "Nb": 0.6, "Li": 0.0}, "threshold_shift_V": 0.408, "largest_force_left_eV_per_angstrom": 0.085, "dopants": {"Li": {"effective_coordination_number": 3.65, "oxygen_bond_angstrom": 1.993, "share_of_its_oxygens_on_Si": 0.17, "share_of_its_oxygens_on_Hf": 0.75}, "Nb": {"effective_coordination_number": 4.35, "oxygen_bond_angstrom": 1.892, "share_of_its_oxygens_on_Si": 0.12, "share_of_its_oxygens_on_Hf": 0.71}}, "Si_O_Si_bridges": 46, "oxygens_on_one_Si": 4, "O_O_bonds": 0}, "structure_from_the_learned_potentials": {"cell_angstrom": [10.5, 10.5, 29.0], "elements": "O Si O O O O Si O O O Si O O O Si O O Si O Si O Si O O O Si O Si Si O Si Si O O O O Si O O O O O Si O O O O O Si Si Si Si O O O O O O O O Si O O Si Si Si O O Si O Si O Hf O O O Hf Hf Hf O O O Hf Hf O O O Hf Hf O O Hf O O O O Hf O O Hf Hf Hf O O O O O O Hf O Hf O O O O O Hf O Hf Hf O Hf O Hf O O O O O O Hf O Hf O O O O O Hf Hf O O O O O O Nb O O Nb Nb O Li O O O O Nb O O O Li Li Li", "tags": "10101111011001011011101010001011110111000010000100101010010000010110110022222221112212211212111112211222112221112121212121212121221122121211121111111111111111111111", "positions_angstrom": [[7.193, 2.723, 14.111], [9.276, 6.598, 8.95], [1.27, 10.154, 10.309], [2.996, 5.014, 5.233], [7.882, 2.074, 11.39], [8.522, 8.443, 12.139], [10.29, 4.781, 12.524], [10.302, 10.343, 12.568], [1.563, 6.036, 6.964], [8.58, 6.37, 10.384], [0.045, 0.41, 11.064], [9.256, 2.443, 7.518], [2.486, 1.594, 8.958], [5.881, 8.936, 13.582], [8.118, 1.306, 7.407], [7.841, 0.074, 13.47], [4.136, 5.244, 12.331], [5.619, 5.34, 8.504], [3.331, 0.769, 11.42], [2.723, 0.314, 9.98], [9.44, 6.16, 12.817], [3.418, 9.474, 7.487], [3.35, 2.877, 13.1], [8.483, 7.932, 8.432], [2.92, 0.579, 14.194], [4.455, 5.193, 5.936], [5.246, 6.572, 5.574], [1.819, 4.564, 6.301], [6.376, 10.3, 12.792], [4.248, 5.209, 7.594], [3.683, 1.27, 12.951], [0.907, 3.404, 10.359], [4.15, 9.428, 16.462], [10.42, 4.558, 10.94], [0.328, 7.123, 8.897], [6.665, 6.558, 12.143], [9.084, 9.493, 13.288], [2.408, 3.83, 10.834], [0.644, 3.569, 8.805], [4.739, 2.2, 7.65], [10.146, 8.079, 6.523], [4.772, 8.794, 6.912], [8.257, 6.894, 11.872], [6.522, 4.073, 7.985], [7.016, 1.912, 6.373], [3.622, 9.763, 9.09], [6.17, 6.789, 8.032], [5.282, 0.961, 13.104], [5.922, 2.996, 6.894], [5.887, 7.631, 6.659], [7.69, 0.825, 10.364], [8.675, 8.676, 7.006], [0.472, 1.992, 11.036], [8.685, 10.321, 7.055], [9.176, 0.173, 10.224], [0.257, 4.085, 6.198], [2.465, 3.141, 6.822], [1.526, 9.208, 16.014], [2.119, 8.528, 7.34], [7.323, 1.287, 8.822], [10.026, 3.853, 7.651], [3.101, 0.407, 6.754], [5.366, 3.873, 5.634], [5.657, 5.333, 11.684], [0.922, 7.451, 7.403], [7.732, 3.096, 12.622], [6.573, 4.076, 12.074], [9.201, 5.213, 8.052], [2.83, 4.228, 12.36], [5.404, 5.354, 10.085], [3.167, 1.871, 7.502], [7.318, 8.254, 6.169], [9.742, 2.493, 22.237], [8.387, 9.497, 23.698], [3.137, 5.993, 23.707], [8.387, 5.993, 23.699], [9.755, 5.992, 22.23], [7.086, 4.241, 23.336], [9.755, 9.494, 22.229], [7.271, 6.285, 18.94], [4.075, 0.725, 18.135], [4.836, 7.727, 18.422], [1.84, 7.743, 23.337], [7.092, 7.744, 23.329], [9.53, 6.016, 20.116], [8.329, 0.757, 21.747], [5.937, 2.495, 23.765], [0.073, 2.394, 17.781], [8.474, 7.816, 19.618], [3.079, 4.236, 21.756], [3.953, 4.322, 17.99], [1.832, 0.745, 23.344], [9.548, 4.42, 18.082], [4.328, 9.551, 20.112], [4.289, 5.871, 20.045], [9.832, 7.821, 18.146], [5.472, 9.683, 18.23], [0.685, 2.493, 23.767], [5.608, 4.241, 21.952], [5.219, 2.566, 18.159], [2.711, 4.226, 19.697], [4.503, 5.994, 22.235], [0.359, 4.241, 21.954], [5.947, 5.998, 23.757], [1.669, 6.018, 19.814], [9.105, 2.506, 19.925], [3.091, 7.746, 21.753], [5.607, 0.747, 21.953], [4.491, 2.495, 22.244], [1.524, 2.499, 19.724], [2.662, 0.736, 19.624], [0.473, 6.604, 16.033], [5.948, 9.492, 23.759], [5.732, 6.672, 16.183], [5.618, 7.745, 21.941], [6.249, 3.9, 16.78], [7.086, 0.746, 23.336], [6.376, 3.912, 19.224], [4.502, 9.495, 22.237], [2.804, 0.42, 16.187], [3.128, 2.496, 23.725], [3.119, 7.756, 19.63], [8.33, 4.234, 21.748], [8.249, 4.39, 19.624], [0.696, 5.997, 23.761], [1.873, 9.367, 19.546], [3.136, 9.496, 23.709], [4.155, 2.524, 19.998], [0.359, 0.748, 21.954], [3.078, 0.757, 21.758], [5.514, 5.811, 18.142], [2.362, 7.116, 17.741], [1.834, 4.24, 23.343], [8.379, 2.495, 23.716], [1.371, 4.754, 13.046], [0.37, 7.744, 21.944], [8.433, 5.254, 15.354], [8.342, 7.746, 21.743], [8.279, 0.603, 19.585], [0.352, 6.053, 18.227], [7.134, 9.3, 19.361], [0.695, 9.491, 23.76], [6.587, 9.338, 16.486], [9.524, 9.541, 20.19], [1.579, 0.923, 17.758], [8.924, 2.411, 16.46], [2.168, 7.439, 15.914], [1.503, 4.259, 17.881], [3.937, 2.346, 16.295], [7.765, 3.664, 15.679], [2.651, 3.782, 16.346], [9.243, 3.632, 13.02], [0.251, 9.608, 18.659], [3.611, 7.713, 14.697], [6.618, 10.349, 11.142], [9.404, 8.736, 14.636], [6.645, 1.114, 18.385], [5.38, 8.296, 15.349], [1.174, 2.685, 15.956], [2.85, 5.321, 15.459], [9.511, 0.588, 18.059], [10.15, 8.579, 16.269], [8.162, 0.462, 16.509], [9.43, 6.757, 14.768]]}, "structure_after_r2SCAN": {"cell_angstrom": [10.5, 10.5, 29.0], "elements": "O Si O O O O Si O O O Si O O O Si O O Si O Si O Si O O O Si O Si Si O Si Si O O O O Si O O O O O Si O O O O O Si Si Si Si O O O O O O O O Si O O Si Si Si O O Si O Si O Hf O O O Hf Hf Hf O O O Hf Hf O O O Hf Hf O O Hf O O O O Hf O O Hf Hf Hf O O O O O O Hf O Hf O O O O O Hf O Hf Hf O Hf O Hf O O O O O O Hf O Hf O O O O O Hf Hf O O O O O O Nb O O Nb Nb O Li O O O O Nb O O O Li Li Li", "tags": "10101111011001011011101010001011110111000010000100101010010000010110110022222221112212211212111112211222112221112121212121212121221122121211121111111111111111111111", "positions_angstrom": [[7.216, 2.759, 14.022], [9.276, 6.598, 8.95], [1.311, 10.156, 10.325], [2.996, 5.014, 5.233], [7.99, 2.094, 11.347], [8.544, 8.479, 12.066], [10.336, 4.825, 12.485], [10.329, 10.377, 12.534], [1.563, 6.036, 6.964], [8.569, 6.358, 10.37], [0.087, 0.44, 11.038], [9.256, 2.443, 7.518], [2.486, 1.594, 8.958], [5.92, 8.969, 13.41], [8.118, 1.306, 7.407], [7.877, 0.122, 13.404], [4.183, 5.275, 12.312], [5.619, 5.34, 8.504], [3.412, 0.812, 11.353], [2.747, 0.323, 9.965], [9.522, 6.226, 12.755], [3.418, 9.474, 7.487], [3.402, 2.917, 13.034], [8.483, 7.932, 8.432], [2.971, 0.598, 14.061], [4.455, 5.193, 5.936], [5.246, 6.572, 5.574], [1.819, 4.564, 6.301], [6.42, 10.354, 12.709], [4.248, 5.209, 7.594], [3.753, 1.323, 12.864], [0.944, 3.423, 10.347], [4.191, 9.456, 16.299], [10.452, 4.581, 10.91], [0.328, 7.123, 8.897], [6.718, 6.548, 12.17], [9.103, 9.528, 13.216], [2.451, 3.868, 10.783], [0.644, 3.569, 8.805], [4.739, 2.2, 7.65], [10.146, 8.079, 6.523], [4.772, 8.794, 6.912], [8.29, 6.917, 11.849], [6.522, 4.073, 7.985], [7.016, 1.912, 6.373], [3.622, 9.763, 9.09], [6.17, 6.789, 8.032], [5.35, 1.029, 13.034], [5.922, 2.996, 6.894], [5.887, 7.631, 6.659], [7.754, 0.849, 10.331], [8.675, 8.676, 7.006], [0.526, 2.016, 11.041], [8.685, 10.321, 7.055], [9.238, 0.201, 10.166], [0.257, 4.085, 6.198], [2.465, 3.141, 6.822], [1.578, 9.292, 15.84], [2.119, 8.528, 7.34], [7.323, 1.287, 8.822], [10.026, 3.853, 7.651], [3.101, 0.407, 6.754], [5.366, 3.873, 5.634], [5.698, 5.355, 11.665], [0.922, 7.451, 7.403], [7.779, 3.134, 12.549], [6.608, 4.069, 11.958], [9.201, 5.213, 8.052], [2.877, 4.269, 12.305], [5.415, 5.396, 10.078], [3.167, 1.871, 7.502], [7.318, 8.254, 6.169], [9.82, 2.603, 21.996], [8.465, 9.607, 23.456], [3.214, 6.103, 23.466], [8.464, 6.103, 23.458], [9.832, 6.102, 21.989], [7.163, 4.351, 23.095], [9.832, 9.604, 21.987], [7.378, 6.377, 18.693], [4.153, 0.815, 17.908], [4.949, 7.817, 18.247], [1.918, 7.853, 23.096], [7.17, 7.854, 23.087], [9.622, 6.116, 19.875], [8.406, 0.867, 21.506], [6.015, 2.605, 23.524], [0.145, 2.497, 17.538], [8.57, 7.916, 19.377], [3.156, 4.346, 21.515], [4.022, 4.413, 17.76], [1.91, 0.855, 23.103], [9.611, 4.531, 17.827], [4.406, 9.674, 19.885], [4.371, 5.964, 19.823], [9.939, 7.92, 17.926], [5.555, 9.774, 18.02], [0.762, 2.603, 23.525], [5.685, 4.351, 21.711], [5.302, 2.655, 17.936], [2.791, 4.325, 19.469], [4.58, 6.104, 21.993], [0.436, 4.351, 21.713], [6.024, 6.108, 23.516], [1.756, 6.118, 19.591], [9.207, 2.608, 19.673], [3.169, 7.856, 21.512], [5.684, 0.857, 21.711], [4.568, 2.605, 22.002], [1.624, 2.604, 19.53], [2.752, 0.836, 19.41], [0.557, 6.678, 15.828], [6.026, 9.602, 23.517], [5.76, 6.718, 15.997], [5.695, 7.855, 21.699], [6.327, 4.002, 16.59], [7.163, 0.856, 23.094], [6.457, 4.012, 19.013], [4.58, 9.605, 21.995], [2.878, 0.482, 16.038], [3.206, 2.606, 23.484], [3.205, 7.846, 19.395], [8.407, 4.344, 21.507], [8.332, 4.494, 19.384], [0.773, 6.107, 23.52], [1.968, 9.46, 19.3], [3.214, 9.606, 23.467], [4.249, 2.621, 19.77], [0.436, 0.858, 21.712], [3.155, 0.867, 21.516], [5.604, 5.889, 17.941], [2.472, 7.192, 17.522], [1.912, 4.35, 23.102], [8.457, 2.605, 23.475], [1.417, 4.774, 12.991], [0.447, 7.854, 21.703], [8.442, 5.397, 15.18], [8.42, 7.856, 21.502], [8.371, 0.703, 19.33], [0.437, 6.142, 17.998], [7.232, 9.396, 19.117], [0.772, 9.601, 23.518], [6.63, 9.414, 16.262], [9.613, 9.648, 19.947], [1.641, 1.018, 17.572], [9.031, 2.519, 16.238], [2.239, 7.54, 15.706], [1.582, 4.344, 17.664], [4.019, 2.424, 16.087], [7.849, 3.783, 15.511], [2.741, 3.873, 16.125], [9.271, 3.699, 12.998], [0.337, 9.723, 18.426], [3.663, 7.806, 14.482], [6.67, 10.386, 11.078], [9.411, 8.769, 14.554], [6.726, 1.21, 18.149], [5.428, 8.345, 15.173], [1.26, 2.781, 15.744], [2.921, 5.412, 15.237], [9.585, 0.668, 17.803], [10.229, 8.671, 16.133], [8.228, 0.569, 16.242], [9.5, 6.842, 14.662]]}, "run_times": ["melt and quench of 2 cells with the learned potential PET-MAD, 64 runs (164 atoms): 2,127 to 5,883 s each on 4 vCPUs (AMD EPYC, Intel Xeon).", "r²SCAN relaxation, 125 runs (164 atoms): 100 to 627 s each on 16 vCPUs (AMD EPYC, Intel Xeon).", "HSE06 single point, 4 runs (164 atoms): 667 to 823 s each on 16 vCPUs (AMD EPYC, Intel Xeon)."]}